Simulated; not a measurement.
{"material": "amorphous Y₀.₉Hf₀.₁O₁.₅₅ on GaN", "family": "amorphous insulators on GaN and silicon carbide", "design": {"channel": "GaN", "host": "Y", "guest": "Hf", "share": 0.1, "nitrogen": 0}, "what": "one periodic stack of amorphous Y₀.₉Hf₀.₁O₁.₅₅ and GaN(0001), with two interfaces", "formula": "Ga120Hf4Y36H18N120O71", "method": "Quenched from the melt with the learned potential PET-MAD, and partly relaxed in r²SCAN with the channel's inner planes held. The barriers use this stack's line-up, HSE06 edges for the channel, and dielectric-dependent PBE0 edges for the vibrating glass. The channel is two mirrored halves, whose backs are capped with hydrogen and face each other across a gap.", "check_against_measurements": {"summary": "Barriers for holes were compared with 18 photoemission values from three groups, mostly of simple oxides on GaN. A change of insulator within one group's values was 0.63 eV off, against 1.03 eV for predicting no change, but among the metal oxides alone it was hardly better than predicting no change. Barriers for electrons failed the same check (1.6 eV off, no better than no change), and oxynitrides, the interface's own dipole and the other properties are unchecked.", "properties": {"barrier for holes": {"bar": "missed, with an error in a change of 0.63 eV, where 0.5 was allowed and predicting no change gives 1.03", "least_change_taken_as_resolved": "0.65 eV"}}, "failed": {"barrier for electrons": "an error in a change of 1.63 eV, against a bar of 0.50 and 1.60 for predicting no change"}}, "known_limit": "Against 12 measured cases on GaN and SiC, ten of this method's conduction edges were within about 0.8 eV, as often high as low. MgO's was about 3 eV too low, and that of an oxide of Al and Ti 1.5 eV too high. So a change in the barrier for electrons between insulators was no better than predicting none.", "caveats": ["By our own rule, a cell is partly crystallised if its cations' strongest Bragg peak is over half a perfect crystal's. Glassy ones have 0.15 to 0.4 of it, and some lie between.", "The hybrid's gaps of these glasses can miss those of real films by about 2 eV either way. Silica's is 9.9 eV against a measured 8.9 (Afanas'ev and Stesmans, 2000), and MgO's barriers on GaN are 2.3 eV for holes and 0.1 for electrons, against a measured 1.2 and 2.8 (Supardan and colleagues, 2019)."], "quench_ps": 13.8, "partly_crystallised": false, "strongest_bragg_peak_of_the_cations": 0.332, "barriers_ev": {"electrons": 1.509, "holes": 1.083}, "r2scan_gap_at_one_k_point_ev": 2.363, "largest_force_left_ev_angstrom": 0.038, "structure_from_learned_potential": {"lattice_angstrom": [[9.567, 5.524, 0.0], [-9.567, 5.524, 0.0], [0.0, 0.0, 46.085]], "sites_fractional": [["Ga", 0.9992, 0.496, 0.6072], ["Ga", 0.1724, 0.8357, 0.6072], ["Ga", 0.0015, 0.0027, 0.6085], ["Ga", 0.1767, 0.3394, 0.6105], ["Ga", 0.3384, 0.6733, 0.6099], ["Ga", 0.3318, 0.1616, 0.6059], ["Ga", 0.5034, 0.5021, 0.6108], ["Ga", 0.6695, 0.8319, 0.6102], ["Ga", 0.5071, 0.0016, 0.6073], ["Ga", 0.6658, 0.3374, 0.6092], ["Ga", 0.8413, 0.6691, 0.6082], ["Ga", 0.8389, 0.1691, 0.6081], ["N", 0.1684, 0.6661, 0.5951], ["N", 0.3392, 0.9993, 0.5934], ["N", 0.1672, 0.1694, 0.5949], ["N", 0.34, 0.5064, 0.5959], ["N", 0.5062, 0.8339, 0.5947], ["N", 0.4977, 0.3342, 0.5951], ["N", 0.6703, 0.6659, 0.5959], ["N", 0.834, 0.9996, 0.5952], ["N", 0.6731, 0.173, 0.5951], ["N", 0.8332, 0.4992, 0.5943], ["N", 0.006, 0.8388, 0.5946], ["N", 0.0071, 0.3324, 0.5948], ["Ga", 0.1674, 0.6664, 0.5525], ["Ga", 0.3342, 0.9996, 0.5516], ["Ga", 0.1661, 0.1675, 0.5524], ["Ga", 0.3344, 0.5009, 0.5532], ["Ga", 0.5009, 0.8328, 0.5525], ["Ga", 0.5002, 0.3344, 0.5525], ["Ga", 0.6666, 0.6664, 0.5531], ["Ga", 0.8329, 0.9995, 0.5526], ["Ga", 0.6678, 0.168, 0.5526], ["Ga", 0.8329, 0.4996, 0.5522], ["Ga", 0.0006, 0.8341, 0.5523], ["Ga", 0.0013, 0.3329, 0.5525], ["N", 0.0, 0.5, 0.5386], ["N", 0.1667, 0.8333, 0.5386], ["N", 0.0, 0.0, 0.5386], ["N", 0.1667, 0.3333, 0.5386], ["N", 0.3333, 0.6667, 0.5386], ["N", 0.3333, 0.1667, 0.5386], ["N", 0.5, 0.5, 0.5386], ["N", 0.6667, 0.8333, 0.5386], ["N", 0.5, 0.0, 0.5386], ["N", 0.6667, 0.3333, 0.5386], ["N", 0.8333, 0.6667, 0.5386], ["N", 0.8333, 0.1667, 0.5386], ["Ga", 0.0, 0.5, 0.4961], ["Ga", 0.1667, 0.8333, 0.4961], ["Ga", 0.0, 0.0, 0.4961], ["Ga", 0.1667, 0.3333, 0.4961], ["Ga", 0.3333, 0.6667, 0.4961], ["Ga", 0.3333, 0.1667, 0.4961], ["Ga", 0.5, 0.5, 0.4961], ["Ga", 0.6667, 0.8333, 0.4961], ["Ga", 0.5, 0.0, 0.4961], ["Ga", 0.6667, 0.3333, 0.4961], ["Ga", 0.8333, 0.6667, 0.4961], ["Ga", 0.8333, 0.1667, 0.4961], ["N", 0.1667, 0.6667, 0.4822], ["N", 0.3333, 1.0, 0.4822], ["N", 0.1667, 0.1667, 0.4822], ["N", 0.3333, 0.5, 0.4822], ["N", 0.5, 0.8333, 0.4822], ["N", 0.5, 0.3333, 0.4822], ["N", 0.6667, 0.6667, 0.4822], ["N", 0.8333, 1.0, 0.4822], ["N", 0.6667, 0.1667, 0.4822], ["N", 0.8333, 0.5, 0.4822], ["N", 0.0, 0.8333, 0.4822], ["N", 1.0, 0.3333, 0.4822], ["Ga", 0.1667, 0.6667, 0.4398], ["Ga", 0.3333, 1.0, 0.4398], ["Ga", 0.1667, 0.1667, 0.4398], ["Ga", 0.3333, 0.5, 0.4398], ["Ga", 0.5, 0.8333, 0.4398], ["Ga", 0.5, 0.3333, 0.4398], ["Ga", 0.6667, 0.6667, 0.4398], ["Ga", 0.8333, 1.0, 0.4398], ["Ga", 0.6667, 0.1667, 0.4398], ["Ga", 0.8333, 0.5, 0.4398], ["Ga", 0.0, 0.8333, 0.4398], ["Ga", 1.0, 0.3333, 0.4398], ["N", 0.0, 0.5, 0.4259], ["N", 0.1667, 0.8333, 0.4259], ["N", 0.0, 0.0, 0.4259], ["N", 0.1667, 0.3333, 0.4259], ["N", 0.3333, 0.6667, 0.4259], ["N", 0.3333, 0.1667, 0.4259], ["N", 0.5, 0.5, 0.4259], ["N", 0.6667, 0.8333, 0.4259], ["N", 0.5, 0.0, 0.4259], ["N", 0.6667, 0.3333, 0.4259], ["N", 0.8333, 0.6667, 0.4259], ["N", 0.8333, 0.1667, 0.4259], ["Ga", 0.0, 0.5, 0.3834], ["Ga", 0.1667, 0.8333, 0.3834], ["Ga", 0.0, 0.0, 0.3834], ["Ga", 0.1667, 0.3333, 0.3834], ["Ga", 0.3333, 0.6667, 0.3834], ["Ga", 0.3333, 0.1667, 0.3834], ["Ga", 0.5, 0.5, 0.3834], ["Ga", 0.6667, 0.8333, 0.3834], ["Ga", 0.5, 0.0, 0.3834], ["Ga", 0.6667, 0.3333, 0.3834], ["Ga", 0.8333, 0.6667, 0.3834], ["Ga", 0.8333, 0.1667, 0.3834], ["N", 0.1667, 0.6667, 0.3695], ["N", 0.3333, 1.0, 0.3695], ["N", 0.1667, 0.1667, 0.3695], ["N", 0.3333, 0.5, 0.3695], ["N", 0.5, 0.8333, 0.3695], ["N", 0.5, 0.3333, 0.3695], ["N", 0.6667, 0.6667, 0.3695], ["N", 0.8333, 1.0, 0.3695], ["N", 0.6667, 0.1667, 0.3695], ["N", 0.8333, 0.5, 0.3695], ["N", 0.0, 0.8333, 0.3695], ["N", 1.0, 0.3333, 0.3695], ["H", 0.3333, 1.0, 0.3474], ["H", 0.1667, 0.1667, 0.3474], ["H", 0.3333, 0.5, 0.3474], ["H", 0.5, 0.8333, 0.3474], ["H", 0.6667, 0.6667, 0.3474], ["H", 0.6667, 0.1667, 0.3474], ["H", 0.8333, 0.5, 0.3474], ["H", 0.0, 0.8333, 0.3474], ["H", 1.0, 0.3333, 0.3474], ["Ga", 0.0052, 0.5053, 0.9995], ["Ga", 0.1631, 0.8334, 0.9995], ["Ga", 0.0013, 0.0021, 0.008], ["Ga", 0.1643, 0.3393, 0.9969], ["Ga", 0.338, 0.6778, 0.0005], ["Ga", 0.3387, 0.1633, 0.0002], ["Ga", 0.4943, 0.4939, 0.9993], ["Ga", 0.6685, 0.8277, 0.9999], ["Ga", 0.5047, 0.002, 0.0002], ["Ga", 0.6716, 0.3384, 0.0], ["Ga", 0.8306, 0.6642, 0.9989], ["Ga", 0.8321, 0.168, 0.9995], ["N", 0.1679, 0.6711, 0.0144], ["N", 0.3336, 0.9957, 0.0142], ["N", 0.17, 0.1722, 0.0122], ["N", 0.3302, 0.5025, 0.0128], ["N", 0.5081, 0.838, 0.0146], ["N", 0.5014, 0.3319, 0.0141], ["N", 0.6637, 0.6593, 0.014], ["N", 0.8328, 0.9999, 0.0141], ["N", 0.6679, 0.17, 0.0142], ["N", 0.8385, 0.5042, 0.0141], ["N", 0.9952, 0.8317, 0.0146], ["N", 0.0004, 0.335, 0.0131], ["Ga", 0.1668, 0.6671, 0.0563], ["Ga", 0.3336, 0.999, 0.0563], ["Ga", 0.1696, 0.1701, 0.0566], ["Ga", 0.3331, 0.5006, 0.0556], ["Ga", 0.501, 0.8341, 0.0565], ["Ga", 0.5011, 0.3338, 0.0562], ["Ga", 0.6663, 0.6652, 0.0561], ["Ga", 0.831, 0.9998, 0.0571], ["Ga", 0.6665, 0.1673, 0.0563], ["Ga", 0.8342, 0.5005, 0.0562], ["Ga", 0.9992, 0.8307, 0.0572], ["Ga", 0.0004, 0.3339, 0.0557], ["N", 0.0, 0.5, 0.0702], ["N", 0.1667, 0.8333, 0.0702], ["N", 0.0, 0.0, 0.0702], ["N", 0.1667, 0.3333, 0.0702], ["N", 0.3333, 0.6667, 0.0702], ["N", 0.3333, 0.1667, 0.0702], ["N", 0.5, 0.5, 0.0702], ["N", 0.6667, 0.8333, 0.0702], ["N", 0.5, 0.0, 0.0702], ["N", 0.6667, 0.3333, 0.0702], ["N", 0.8333, 0.6667, 0.0702], ["N", 0.8333, 0.1667, 0.0702], ["Ga", 0.0, 0.5, 0.1127], ["Ga", 0.1667, 0.8333, 0.1127], ["Ga", 0.0, 0.0, 0.1127], ["Ga", 0.1667, 0.3333, 0.1127], ["Ga", 0.3333, 0.6667, 0.1127], ["Ga", 0.3333, 0.1667, 0.1127], ["Ga", 0.5, 0.5, 0.1127], ["Ga", 0.6667, 0.8333, 0.1127], ["Ga", 0.5, 0.0, 0.1127], ["Ga", 0.6667, 0.3333, 0.1127], ["Ga", 0.8333, 0.6667, 0.1127], ["Ga", 0.8333, 0.1667, 0.1127], ["N", 0.1667, 0.6667, 0.1266], ["N", 0.3333, 1.0, 0.1266], ["N", 0.1667, 0.1667, 0.1266], ["N", 0.3333, 0.5, 0.1266], ["N", 0.5, 0.8333, 0.1266], ["N", 0.5, 0.3333, 0.1266], ["N", 0.6667, 0.6667, 0.1266], ["N", 0.8333, 1.0, 0.1266], ["N", 0.6667, 0.1667, 0.1266], ["N", 0.8333, 0.5, 0.1266], ["N", 0.0, 0.8333, 0.1266], ["N", 1.0, 0.3333, 0.1266], ["Ga", 0.1667, 0.6667, 0.1691], ["Ga", 0.3333, 1.0, 0.1691], ["Ga", 0.1667, 0.1667, 0.1691], ["Ga", 0.3333, 0.5, 0.1691], ["Ga", 0.5, 0.8333, 0.1691], ["Ga", 0.5, 0.3333, 0.1691], ["Ga", 0.6667, 0.6667, 0.1691], ["Ga", 0.8333, 1.0, 0.1691], ["Ga", 0.6667, 0.1667, 0.1691], ["Ga", 0.8333, 0.5, 0.1691], ["Ga", 0.0, 0.8333, 0.1691], ["Ga", 1.0, 0.3333, 0.1691], ["N", 0.0, 0.5, 0.183], ["N", 0.1667, 0.8333, 0.183], ["N", 0.0, 0.0, 0.183], ["N", 0.1667, 0.3333, 0.183], ["N", 0.3333, 0.6667, 0.183], ["N", 0.3333, 0.1667, 0.183], ["N", 0.5, 0.5, 0.183], ["N", 0.6667, 0.8333, 0.183], ["N", 0.5, 0.0, 0.183], ["N", 0.6667, 0.3333, 0.183], ["N", 0.8333, 0.6667, 0.183], ["N", 0.8333, 0.1667, 0.183], ["Ga", 0.0, 0.5, 0.2254], ["Ga", 0.1667, 0.8333, 0.2254], ["Ga", 0.0, 0.0, 0.2254], ["Ga", 0.1667, 0.3333, 0.2254], ["Ga", 0.3333, 0.6667, 0.2254], ["Ga", 0.3333, 0.1667, 0.2254], ["Ga", 0.5, 0.5, 0.2254], ["Ga", 0.6667, 0.8333, 0.2254], ["Ga", 0.5, 0.0, 0.2254], ["Ga", 0.6667, 0.3333, 0.2254], ["Ga", 0.8333, 0.6667, 0.2254], ["Ga", 0.8333, 0.1667, 0.2254], ["N", 0.1667, 0.6667, 0.2393], ["N", 0.3333, 1.0, 0.2393], ["N", 0.1667, 0.1667, 0.2393], ["N", 0.3333, 0.5, 0.2393], ["N", 0.5, 0.8333, 0.2393], ["N", 0.5, 0.3333, 0.2393], ["N", 0.6667, 0.6667, 0.2393], ["N", 0.8333, 1.0, 0.2393], ["N", 0.6667, 0.1667, 0.2393], ["N", 0.8333, 0.5, 0.2393], ["N", 0.0, 0.8333, 0.2393], ["N", 1.0, 0.3333, 0.2393], ["H", 0.3333, 1.0, 0.2614], ["H", 0.1667, 0.1667, 0.2614], ["H", 0.3333, 0.5, 0.2614], ["H", 0.5, 0.8333, 0.2614], ["H", 0.6667, 0.6667, 0.2614], ["H", 0.6667, 0.1667, 0.2614], ["H", 0.8333, 0.5, 0.2614], ["H", 0.0, 0.8333, 0.2614], ["H", 1.0, 0.3333, 0.2614], ["O", 0.014, 0.2799, 0.7571], ["O", 0.3129, 0.7904, 0.8415], ["Y", 0.42, 0.6739, 0.8691], ["O", 0.3016, 0.1261, 0.6455], ["Y", 0.3011, 0.2789, 0.9355], ["O", 0.8328, 0.6581, 0.9582], ["Y", 0.7705, 0.8262, 0.7458], ["Y", 0.0708, 0.7709, 0.7447], ["Y", 0.5213, 0.3186, 0.8709], ["O", 0.8203, 0.939, 0.8174], ["O", 0.3535, 0.7018, 0.6499], ["Hf", 0.8269, 0.9945, 0.6754], ["O", 0.9805, 0.4698, 0.6463], ["O", 0.9988, 0.0066, 0.6501], ["O", 0.1893, 0.5594, 0.8875], ["Y", 0.7694, 0.4545, 0.735], ["Y", 0.1387, 0.1862, 0.7367], ["O", 0.9571, 0.5615, 0.8543], ["O", 0.8221, 0.1532, 0.9607], ["Y", 0.3667, 0.875, 0.677], ["O", 0.1578, 0.3466, 0.9552], ["Y", 0.458, 0.1528, 0.7399], ["O", 0.8199, 0.6493, 0.8181], ["O", 0.3492, 0.1057, 0.8497], ["O", 0.6914, 0.481, 0.9038], ["O", 0.8433, 0.8611, 0.7015], ["Y", 0.6322, 0.615, 0.9318], ["O", 0.2592, 0.7432, 0.7508], ["O", 0.2051, 0.3646, 0.6506], ["O", 0.0786, 0.0915, 0.9219], ["Y", 0.817, 0.6539, 0.8691], ["O", 0.457, 0.6405, 0.9144], ["O", 0.4659, 0.094, 0.6951], ["O", 0.7901, 0.7948, 0.9036], ["Y", 0.1537, 0.733, 0.8761], ["O", 0.344, 0.2567, 0.7595], ["O", 0.6027, 0.6381, 0.8562], ["O", 0.6973, 0.029, 0.7019], ["O", 0.3285, 0.3, 0.8895], ["Hf", 0.8178, 0.1716, 0.7345], ["O", 0.8684, 0.6733, 0.6474], ["O", 0.5108, 0.3784, 0.823], ["O", 0.3884, 0.0382, 0.7817], ["O", 0.5568, 0.372, 0.7158], ["O", 0.5772, 0.8836, 0.8574], ["Y", 0.9813, 0.8823, 0.8104], ["Y", 0.7849, 0.9349, 0.8664], ["O", 0.5241, 0.0021, 0.6465], ["Y", 0.1577, 0.0918, 0.873], ["O", 0.9718, 0.5418, 0.7581], ["Y", 0.0288, 0.3453, 0.6758], ["Y", 0.3593, 0.5517, 0.6786], ["O", 0.3436, 0.1473, 0.9612], ["O", 0.1775, 0.932, 0.8992], ["O", 0.9724, 0.6708, 0.9073], ["Y", 0.892, 0.3337, 0.8637], ["Y", 0.7131, 0.6593, 0.6782], ["O", 0.9908, 0.914, 0.7584], ["Y", 0.5992, 0.5917, 0.81], ["Hf", 0.1502, 0.9934, 0.6717], ["O", 0.1583, 0.5655, 0.6966], ["Y", 0.0183, 0.6433, 0.6738], ["O", 0.0303, 0.532, 0.9595], ["Y", 0.9409, 0.5475, 0.8073], ["Y", 0.3425, 0.186, 0.8061], ["O", 0.1343, 0.8544, 0.9613], ["Y", 0.3232, 0.967, 0.9348], ["Y", 0.1592, 0.5194, 0.7434], ["O", 0.9711, 0.1562, 0.7039], ["O", 0.5192, 0.0124, 0.9598], ["Y", 0.4866, 0.013, 0.8676], ["O", 0.5441, 0.6462, 0.7084], ["O", 0.1198, 0.1231, 0.8127], ["O", 0.8458, 0.1634, 0.6493], ["O", 0.1623, 0.8549, 0.7007], ["O", 0.1034, 0.771, 0.7961], ["O", 0.4673, 0.4621, 0.9601], ["Y", 0.3249, 0.8296, 0.7946], ["O", 0.8811, 0.3521, 0.9133], ["O", 0.8778, 0.6338, 0.7078], ["Y", 0.9892, 0.8595, 0.9286], ["O", 0.1826, 0.8432, 0.6479], ["O", 0.3761, 0.8418, 0.9028], ["O", 0.8509, 0.3351, 0.7037], ["O", 0.3491, 0.7241, 0.962], ["Y", 0.672, 0.1845, 0.6725], ["Y", 0.4676, 0.4893, 0.7446], ["O", 0.2414, 0.1412, 0.7013], ["O", 0.7088, 0.3648, 0.9606], ["O", 0.6801, 0.2286, 0.7497], ["O", 0.4317, 0.593, 0.7811], ["O", 0.955, 0.1626, 0.8713], ["O", 0.4798, 0.1436, 0.9063], ["O", 0.6936, 0.6011, 0.7608], ["O", 0.5072, 0.5024, 0.6525], ["O", 0.7129, 0.0382, 0.9081], ["O", 0.2617, 0.4102, 0.7198], ["Hf", 0.8712, 0.5121, 0.9348], ["O", 0.9288, 0.3394, 0.8166], ["Y", 0.4439, 0.291, 0.6743], ["Y", 0.9413, 0.1792, 0.9227], ["Y", 0.9356, 0.1552, 0.8017], ["O", 0.6749, 0.8016, 0.961], ["O", 0.7856, 0.0203, 0.7619], ["O", 0.6303, 0.3274, 0.6489], ["Y", 0.2265, 0.5566, 0.9333], ["Y", 0.5516, 0.8566, 0.9337], ["Y", 0.6639, 0.1916, 0.9312], ["O", 0.6952, 0.8288, 0.6503], ["O", 0.6678, 0.2331, 0.8611], ["O", 0.9776, 0.8791, 0.858]]}, "structure_after_r2scan": {"lattice_angstrom": [[9.567, 5.524, 0.0], [-9.567, 5.524, 0.0], [0.0, 0.0, 46.085]], "sites_fractional": [["Ga", 0.9954, 0.4931, 0.6076], ["Ga", 0.1683, 0.8328, 0.6075], ["Ga", 0.9979, 0.0004, 0.6086], ["Ga", 0.1726, 0.3369, 0.6106], ["Ga", 0.3349, 0.6707, 0.6099], ["Ga", 0.3272, 0.1582, 0.6061], ["Ga", 0.499, 0.4994, 0.6107], ["Ga", 0.6656, 0.8285, 0.6098], ["Ga", 0.5034, 0.9987, 0.6069], ["Ga", 0.6618, 0.335, 0.6093], ["Ga", 0.8376, 0.6666, 0.6083], ["Ga", 0.8351, 0.1662, 0.6082], ["N", 0.1648, 0.6637, 0.5952], ["N", 0.3352, 0.9965, 0.5935], ["N", 0.1637, 0.1673, 0.5949], ["N", 0.3362, 0.5039, 0.5959], ["N", 0.5027, 0.8311, 0.5945], ["N", 0.4934, 0.3312, 0.5952], ["N", 0.6669, 0.6627, 0.5957], ["N", 0.8306, 0.997, 0.5951], ["N", 0.6699, 0.1709, 0.5951], ["N", 0.83, 0.4969, 0.5943], ["N", 0.0026, 0.8365, 0.5947], ["N", 0.0035, 0.33, 0.5949], ["Ga", 0.1669, 0.6662, 0.5527], ["Ga", 0.3336, 0.9993, 0.5517], ["Ga", 0.1656, 0.1673, 0.5525], ["Ga", 0.3339, 0.5007, 0.5533], ["Ga", 0.5005, 0.8324, 0.5525], ["Ga", 0.4995, 0.334, 0.5527], ["Ga", 0.6663, 0.6659, 0.5531], ["Ga", 0.8326, 0.9993, 0.5527], ["Ga", 0.6675, 0.168, 0.5526], ["Ga", 0.8326, 0.4995, 0.5524], ["Ga", 0.0003, 0.8339, 0.5524], ["Ga", 0.001, 0.3327, 0.5526], ["N", 0.0, 0.5, 0.5386], ["N", 0.1667, 0.8333, 0.5386], ["N", 0.0, 0.0, 0.5386], ["N", 0.1667, 0.3333, 0.5386], ["N", 0.3333, 0.6667, 0.5386], ["N", 0.3333, 0.1667, 0.5386], ["N", 0.5, 0.5, 0.5386], ["N", 0.6667, 0.8333, 0.5386], ["N", 0.5, 0.0, 0.5386], ["N", 0.6667, 0.3333, 0.5386], ["N", 0.8333, 0.6667, 0.5386], ["N", 0.8333, 0.1667, 0.5386], ["Ga", 0.0, 0.5, 0.4961], ["Ga", 0.1667, 0.8333, 0.4961], ["Ga", 0.0, 0.0, 0.4961], ["Ga", 0.1667, 0.3333, 0.4961], ["Ga", 0.3333, 0.6667, 0.4961], ["Ga", 0.3333, 0.1667, 0.4961], ["Ga", 0.5, 0.5, 0.4961], ["Ga", 0.6667, 0.8333, 0.4961], ["Ga", 0.5, 0.0, 0.4961], ["Ga", 0.6667, 0.3333, 0.4961], ["Ga", 0.8333, 0.6667, 0.4961], ["Ga", 0.8333, 0.1667, 0.4961], ["N", 0.1667, 0.6667, 0.4822], ["N", 0.3333, 1.0, 0.4822], ["N", 0.1667, 0.1667, 0.4822], ["N", 0.3333, 0.5, 0.4822], ["N", 0.5, 0.8333, 0.4822], ["N", 0.5, 0.3333, 0.4822], ["N", 0.6667, 0.6667, 0.4822], ["N", 0.8333, 1.0, 0.4822], ["N", 0.6667, 0.1667, 0.4822], ["N", 0.8333, 0.5, 0.4822], ["N", 0.0, 0.8333, 0.4822], ["N", 1.0, 0.3333, 0.4822], ["Ga", 0.1667, 0.6667, 0.4398], ["Ga", 0.3333, 1.0, 0.4398], ["Ga", 0.1667, 0.1667, 0.4398], ["Ga", 0.3333, 0.5, 0.4398], ["Ga", 0.5, 0.8333, 0.4398], ["Ga", 0.5, 0.3333, 0.4398], ["Ga", 0.6667, 0.6667, 0.4398], ["Ga", 0.8333, 1.0, 0.4398], ["Ga", 0.6667, 0.1667, 0.4398], ["Ga", 0.8333, 0.5, 0.4398], ["Ga", 0.0, 0.8333, 0.4398], ["Ga", 1.0, 0.3333, 0.4398], ["N", 0.0, 0.5, 0.4259], ["N", 0.1667, 0.8333, 0.4259], ["N", 0.0, 0.0, 0.4259], ["N", 0.1667, 0.3333, 0.4259], ["N", 0.3333, 0.6667, 0.4259], ["N", 0.3333, 0.1667, 0.4259], ["N", 0.5, 0.5, 0.4259], ["N", 0.6667, 0.8333, 0.4259], ["N", 0.5, 0.0, 0.4259], ["N", 0.6667, 0.3333, 0.4259], ["N", 0.8333, 0.6667, 0.4259], ["N", 0.8333, 0.1667, 0.4259], ["Ga", 0.0, 0.5, 0.3834], ["Ga", 0.1667, 0.8333, 0.3834], ["Ga", 0.0, 0.0, 0.3834], ["Ga", 0.1667, 0.3333, 0.3834], ["Ga", 0.3333, 0.6667, 0.3834], ["Ga", 0.3333, 0.1667, 0.3834], ["Ga", 0.5, 0.5, 0.3834], ["Ga", 0.6667, 0.8333, 0.3834], ["Ga", 0.5, 0.0, 0.3834], ["Ga", 0.6667, 0.3333, 0.3834], ["Ga", 0.8333, 0.6667, 0.3834], ["Ga", 0.8333, 0.1667, 0.3834], ["N", 0.1667, 0.6667, 0.3695], ["N", 0.3333, 1.0, 0.3695], ["N", 0.1667, 0.1667, 0.3695], ["N", 0.3333, 0.5, 0.3695], ["N", 0.5, 0.8333, 0.3695], ["N", 0.5, 0.3333, 0.3695], ["N", 0.6667, 0.6667, 0.3695], ["N", 0.8333, 1.0, 0.3695], ["N", 0.6667, 0.1667, 0.3695], ["N", 0.8333, 0.5, 0.3695], ["N", 0.0, 0.8333, 0.3695], ["N", 1.0, 0.3333, 0.3695], ["H", 0.3333, 1.0, 0.3474], ["H", 0.1667, 0.1667, 0.3474], ["H", 0.3333, 0.5, 0.3474], ["H", 0.5, 0.8333, 0.3474], ["H", 0.6667, 0.6667, 0.3474], ["H", 0.6667, 0.1667, 0.3474], ["H", 0.8333, 0.5, 0.3474], ["H", 0.0, 0.8333, 0.3474], ["H", 1.0, 0.3333, 0.3474], ["Ga", 0.0035, 0.5055, 0.9994], ["Ga", 0.1612, 0.833, 0.9997], ["Ga", 0.0011, 0.0024, 0.0074], ["Ga", 0.1644, 0.3416, 0.9971], ["Ga", 0.3377, 0.6777, 0.0002], ["Ga", 0.3387, 0.164, 0.9999], ["Ga", 0.4941, 0.4941, 0.0001], ["Ga", 0.6653, 0.8273, 0.9989], ["Ga", 0.5043, 0.0003, 0.9993], ["Ga", 0.67, 0.3376, 0.9999], ["Ga", 0.8293, 0.6641, 0.9991], ["Ga", 0.8322, 0.1697, 0.0001], ["N", 0.1672, 0.671, 0.0143], ["N", 0.3336, 0.9958, 0.0137], ["N", 0.1699, 0.1732, 0.0121], ["N", 0.3305, 0.5034, 0.013], ["N", 0.5072, 0.838, 0.0145], ["N", 0.501, 0.3315, 0.0144], ["N", 0.6634, 0.661, 0.0139], ["N", 0.8316, 0.9993, 0.0136], ["N", 0.666, 0.1691, 0.0141], ["N", 0.8369, 0.5038, 0.014], ["N", 0.994, 0.8317, 0.0148], ["N", 0.0009, 0.3369, 0.0135], ["Ga", 0.1667, 0.667, 0.0561], ["Ga", 0.3339, 0.999, 0.0559], ["Ga", 0.1695, 0.1703, 0.0563], ["Ga", 0.3329, 0.5007, 0.0556], ["Ga", 0.501, 0.8342, 0.0563], ["Ga", 0.5011, 0.3335, 0.0562], ["Ga", 0.6663, 0.6657, 0.0559], ["Ga", 0.8306, 0.9995, 0.0567], ["Ga", 0.6658, 0.167, 0.056], ["Ga", 0.834, 0.5004, 0.056], ["Ga", 0.9989, 0.8308, 0.0571], ["Ga", 0.0007, 0.3345, 0.0558], ["N", 0.0, 0.5, 0.0702], ["N", 0.1667, 0.8333, 0.0702], ["N", 0.0, 0.0, 0.0702], ["N", 0.1667, 0.3333, 0.0702], ["N", 0.3333, 0.6667, 0.0702], ["N", 0.3333, 0.1667, 0.0702], ["N", 0.5, 0.5, 0.0702], ["N", 0.6667, 0.8333, 0.0702], ["N", 0.5, 0.0, 0.0702], ["N", 0.6667, 0.3333, 0.0702], ["N", 0.8333, 0.6667, 0.0702], ["N", 0.8333, 0.1667, 0.0702], ["Ga", 0.0, 0.5, 0.1127], ["Ga", 0.1667, 0.8333, 0.1127], ["Ga", 0.0, 0.0, 0.1127], ["Ga", 0.1667, 0.3333, 0.1127], ["Ga", 0.3333, 0.6667, 0.1127], ["Ga", 0.3333, 0.1667, 0.1127], ["Ga", 0.5, 0.5, 0.1127], ["Ga", 0.6667, 0.8333, 0.1127], ["Ga", 0.5, 0.0, 0.1127], ["Ga", 0.6667, 0.3333, 0.1127], ["Ga", 0.8333, 0.6667, 0.1127], ["Ga", 0.8333, 0.1667, 0.1127], ["N", 0.1667, 0.6667, 0.1266], ["N", 0.3333, 1.0, 0.1266], ["N", 0.1667, 0.1667, 0.1266], ["N", 0.3333, 0.5, 0.1266], ["N", 0.5, 0.8333, 0.1266], ["N", 0.5, 0.3333, 0.1266], ["N", 0.6667, 0.6667, 0.1266], ["N", 0.8333, 1.0, 0.1266], ["N", 0.6667, 0.1667, 0.1266], ["N", 0.8333, 0.5, 0.1266], ["N", 0.0, 0.8333, 0.1266], ["N", 1.0, 0.3333, 0.1266], ["Ga", 0.1667, 0.6667, 0.1691], ["Ga", 0.3333, 1.0, 0.1691], ["Ga", 0.1667, 0.1667, 0.1691], ["Ga", 0.3333, 0.5, 0.1691], ["Ga", 0.5, 0.8333, 0.1691], ["Ga", 0.5, 0.3333, 0.1691], ["Ga", 0.6667, 0.6667, 0.1691], ["Ga", 0.8333, 1.0, 0.1691], ["Ga", 0.6667, 0.1667, 0.1691], ["Ga", 0.8333, 0.5, 0.1691], ["Ga", 0.0, 0.8333, 0.1691], ["Ga", 1.0, 0.3333, 0.1691], ["N", 0.0, 0.5, 0.183], ["N", 0.1667, 0.8333, 0.183], ["N", 0.0, 0.0, 0.183], ["N", 0.1667, 0.3333, 0.183], ["N", 0.3333, 0.6667, 0.183], ["N", 0.3333, 0.1667, 0.183], ["N", 0.5, 0.5, 0.183], ["N", 0.6667, 0.8333, 0.183], ["N", 0.5, 0.0, 0.183], ["N", 0.6667, 0.3333, 0.183], ["N", 0.8333, 0.6667, 0.183], ["N", 0.8333, 0.1667, 0.183], ["Ga", 0.0, 0.5, 0.2254], ["Ga", 0.1667, 0.8333, 0.2254], ["Ga", 0.0, 0.0, 0.2254], ["Ga", 0.1667, 0.3333, 0.2254], ["Ga", 0.3333, 0.6667, 0.2254], ["Ga", 0.3333, 0.1667, 0.2254], ["Ga", 0.5, 0.5, 0.2254], ["Ga", 0.6667, 0.8333, 0.2254], ["Ga", 0.5, 0.0, 0.2254], ["Ga", 0.6667, 0.3333, 0.2254], ["Ga", 0.8333, 0.6667, 0.2254], ["Ga", 0.8333, 0.1667, 0.2254], ["N", 0.1667, 0.6667, 0.2393], ["N", 0.3333, 1.0, 0.2393], ["N", 0.1667, 0.1667, 0.2393], ["N", 0.3333, 0.5, 0.2393], ["N", 0.5, 0.8333, 0.2393], ["N", 0.5, 0.3333, 0.2393], ["N", 0.6667, 0.6667, 0.2393], ["N", 0.8333, 1.0, 0.2393], ["N", 0.6667, 0.1667, 0.2393], ["N", 0.8333, 0.5, 0.2393], ["N", 0.0, 0.8333, 0.2393], ["N", 1.0, 0.3333, 0.2393], ["H", 0.3333, 1.0, 0.2614], ["H", 0.1667, 0.1667, 0.2614], ["H", 0.3333, 0.5, 0.2614], ["H", 0.5, 0.8333, 0.2614], ["H", 0.6667, 0.6667, 0.2614], ["H", 0.6667, 0.1667, 0.2614], ["H", 0.8333, 0.5, 0.2614], ["H", 0.0, 0.8333, 0.2614], ["H", 1.0, 0.3333, 0.2614], ["O", 0.9939, 0.2709, 0.7561], ["O", 0.3183, 0.7893, 0.8421], ["Y", 0.4037, 0.6468, 0.8696], ["O", 0.2891, 0.1185, 0.6454], ["Y", 0.3012, 0.2844, 0.936], ["O", 0.8261, 0.6569, 0.9583], ["Y", 0.7491, 0.8076, 0.7442], ["Y", 0.053, 0.7597, 0.7452], ["Y", 0.5184, 0.3089, 0.8697], ["O", 0.8064, 0.9511, 0.8213], ["O", 0.3454, 0.6955, 0.6498], ["Hf", 0.8157, 0.9849, 0.6749], ["O", 0.9733, 0.4644, 0.6465], ["O", 0.9904, 0.0007, 0.65], ["O", 0.171, 0.5429, 0.8856], ["Y", 0.7531, 0.4409, 0.7349], ["Y", 0.123, 0.1772, 0.738], ["O", 0.9432, 0.5593, 0.8541], ["O", 0.8284, 0.1679, 0.9616], ["Y", 0.358, 0.8695, 0.6765], ["O", 0.1584, 0.3535, 0.9554], ["Y", 0.4373, 0.1419, 0.7384], ["O", 0.8032, 0.6505, 0.8188], ["O", 0.3347, 0.0932, 0.8488], ["O", 0.6845, 0.4741, 0.9039], ["O", 0.8329, 0.8511, 0.7006], ["Y", 0.6231, 0.6086, 0.9321], ["O", 0.2389, 0.7263, 0.7531], ["O", 0.1962, 0.36, 0.6508], ["O", 0.0761, 0.0902, 0.9232], ["Y", 0.8043, 0.6516, 0.8694], ["O", 0.4375, 0.6181, 0.915], ["O", 0.4527, 0.0873, 0.6936], ["O", 0.7788, 0.7883, 0.9036], ["Y", 0.1442, 0.7262, 0.8759], ["O", 0.3321, 0.2491, 0.7588], ["O", 0.5719, 0.5958, 0.8566], ["O", 0.6809, 0.0156, 0.7006], ["O", 0.3306, 0.2913, 0.89], ["Hf", 0.7994, 0.1556, 0.7335], ["O", 0.8603, 0.6679, 0.6475], ["O", 0.507, 0.3552, 0.8211], ["O", 0.3618, 0.0246, 0.7795], ["O", 0.5422, 0.363, 0.7148], ["O", 0.5642, 0.8597, 0.8725], ["Y", 0.9585, 0.8804, 0.8105], ["Y", 0.7888, 0.949, 0.8701], ["O", 0.5144, 0.9959, 0.646], ["Y", 0.1533, 0.0869, 0.8752], ["O", 0.9534, 0.5326, 0.7585], ["Y", 0.018, 0.3368, 0.6763], ["Y", 0.3477, 0.5457, 0.6791], ["O", 0.3423, 0.1491, 0.9608], ["O", 0.1695, 0.9268, 0.8996], ["O", 0.9641, 0.6685, 0.9071], ["Y", 0.8953, 0.3366, 0.8642], ["Y", 0.7018, 0.6482, 0.6778], ["O", 0.9648, 0.8911, 0.7585], ["Y", 0.5793, 0.5662, 0.81], ["Hf", 0.14, 0.9869, 0.6723], ["O", 0.1474, 0.5592, 0.6968], ["Y", 0.0087, 0.6365, 0.6743], ["O", 0.0233, 0.5327, 0.9595], ["Y", 0.9191, 0.5417, 0.8074], ["Y", 0.3246, 0.1724, 0.8051], ["O", 0.1274, 0.8551, 0.9619], ["Y", 0.3171, 0.9626, 0.9355], ["Y", 0.1391, 0.507, 0.7438], ["O", 0.9571, 0.1446, 0.7037], ["O", 0.5178, 0.0059, 0.9589], ["Y", 0.475, 0.9998, 0.8676], ["O", 0.535, 0.64, 0.7088], ["O", 0.1011, 0.1187, 0.8052], ["O", 0.8369, 0.1571, 0.6492], ["O", 0.1507, 0.8472, 0.7013], ["O", 0.0833, 0.7644, 0.7978], ["O", 0.4684, 0.4576, 0.9614], ["Y", 0.3013, 0.822, 0.7955], ["O", 0.877, 0.3542, 0.9131], ["O", 0.8625, 0.6214, 0.7076], ["Y", 0.9815, 0.8559, 0.9291], ["O", 0.1736, 0.8372, 0.6482], ["O", 0.341, 0.8137, 0.9057], ["O", 0.8389, 0.3242, 0.7036], ["O", 0.3481, 0.7224, 0.962], ["Y", 0.6613, 0.1773, 0.6721], ["Y", 0.4522, 0.4766, 0.7443], ["O", 0.2296, 0.1338, 0.7019], ["O", 0.7024, 0.3608, 0.9605], ["O", 0.6597, 0.2113, 0.748], ["O", 0.4179, 0.5709, 0.7819], ["O", 0.9637, 0.1729, 0.8732], ["O", 0.476, 0.126, 0.9051], ["O", 0.6774, 0.5829, 0.7605], ["O", 0.4967, 0.4969, 0.6522], ["O", 0.7292, 0.0452, 0.9107], ["O", 0.2454, 0.4004, 0.7199], ["Hf", 0.8618, 0.509, 0.9345], ["O", 0.9258, 0.344, 0.8166], ["Y", 0.4321, 0.2849, 0.6737], ["Y", 0.9513, 0.1936, 0.9244], ["Y", 0.9192, 0.1548, 0.8008], ["O", 0.6615, 0.7973, 0.96], ["O", 0.7723, 0.0054, 0.761], ["O", 0.6213, 0.3225, 0.6487], ["Y", 0.2171, 0.5648, 0.9326], ["Y", 0.5447, 0.8489, 0.9292], ["Y", 0.6638, 0.1865, 0.9314], ["O", 0.6854, 0.8201, 0.6498], ["O", 0.6631, 0.2147, 0.8604], ["O", 0.9661, 0.8825, 0.8583]]}, "definitions": "The barrier for holes is the channel's valence edge less the insulator's, and that for electrons is the insulator's conduction edge less the channel's. By our own rule, the glass's valence edge passes over one filled level for every 20 anions, which in oxides usually puts it 0.2 to 0.7 eV under the highest, and with nitrogen can put it further. Its conduction edge passes over up to as many empty levels that are spread over fewer than ten atoms.", "run_times": ["r²SCAN and HSE06 on the channel's crystal (4 atoms): 11 s on 16 vCPUs (Intel Xeon).", "melt, quench and vibrations of the glass with PET-MAD, 6 runs (102 atoms): 1,525 to 1,653 s each on 4 vCPUs (AMD EPYC).", "r²SCAN relaxation of the glass in the DFT code, 6 runs (102 atoms): 103 to 610 s each on 16 vCPUs (AMD EPYC, Intel Xeon).", "levels of the glass in the DFT code, once with HSE06 and twice with dielectric-dependent PBE0, 6 runs (102 atoms): 237 to 523 s each on 16 vCPUs (AMD EPYC).", "melt and quench of the insulator on the channel with PET-MAD, 10 runs (279 atoms): 675 to 1,800 s each on 16 vCPUs (AMD EPYC, Intel Xeon).", "r²SCAN relaxation of the stack in the DFT code, 10 runs (369 atoms): 361 to 795 s each on 16 vCPUs (AMD EPYC, Intel Xeon)."]}